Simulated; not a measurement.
{"formula": "Pt6AgAuB2", "space_group": "P6/mmm", "property": "Mössbauer parameters", "of": {"nucleus": "197Au"}, "method": {"name": "r²SCAN", "program": "dft", "known_error": "Those of linear gold(I) were 11 to 38% too small, and those of square-planar gold(III) up to 1.9 mm/s off, most of all where the measured one is near zero."}, "notes": ["Spin–orbit coupling is left out, which can move the gradients at and beside Pt and Au. In our tests it moved some heavy elements' by next to nothing, and Bi's in Bi₂Se₃ by over half.", "The line was fitted to shifts from −1.47 to +2.45 mm/s, so one outside that range may be further off."], "values": {"sites": {"Au": {"isomer_shift_mm_per_s": null, "quadrupole_splitting_mm_per_s": 0.61, "Vzz_1e21_V_per_m2": 5.72, "asymmetry": 0, "Vzz_axis": "along c (towards a neighbouring Ag)"}}}, "structure": {"cell": {"a": 5.542, "c": 5.512}, "sites": [["Pt", "6i", 0.5, 0, 0.2576], ["Ag", "1a", 0, 0, 0], ["Au", "1b", 0, 0, 0.5], ["B", "2c", "1/3", "2/3", 0]], "relaxed_in": "r²SCAN", "starting_structure": "a calculated one, made by putting other elements into a structure from the Materials Project or the Crystallography Open Database and relaxing it with the learned potential PET-OMat"}, "ground_state": {"method": "r²SCAN", "program": "dft", "energy_above_hull_meV_per_atom": 24, "magnetic_order": "none"}, "notes_on_the_results": {"notes": ["The parameters are for atoms at rest. Velocities are for the γ ray of 77.3 keV. The splitting has the sign of eQVzz, for the ground level's tabulated quadrupole moment Q of +547 mb (Stone, IAEA, INDC(NDS)-0833, 2021).", "At Au the isomer shift comes out as −2.40 mm/s.", "By Löwdin's projections in the DFT code, Au's d orbitals hold 9.80 electrons, and dxy + dx²−y² − (dxz + dyz)/2 − dz² is 0.00, with z along the axis of Vzz. These counts move charge from anions to cations, so they compare only between sites with like neighbours, and to about 0.03 electron. A positive imbalance makes Vzz more positive, but uneven p orbitals, which aren't counted, often outweigh it.", "The isomer shift is against a source in Pt, from the density at the nucleus by a straight line that is fitted to the measured shifts of 12 sites. It misses those by nearly a fifth of their range, so the shift isn't given as a value."]}, "run_times": {"this_property": ["r²SCAN single point with electric field gradients (10 atoms, 15×15×15 k-mesh): 2.2 min on 4 vCPUs (Intel Xeon).", "r²SCAN single point with electric field gradients on a coarser k-mesh as a check (10 atoms, 12×12×12 k-mesh): 23 s on 4 vCPUs (Intel Xeon).", "r²SCAN single point (10 atoms, 9×9×9 k-mesh): 23 s on 4 vCPUs (AMD EPYC).", "Together these used 12 vCPU-minutes."]}}